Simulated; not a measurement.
{"formula": "LiBC", "space_group": "P6_3/mmc", "property": "Raman spectrum", "method": {"name": "harmonic modes at Γ, from force constants, Born charges and Raman tensors by perturbation theory in r²SCAN, with Placzek's formula for a powder's areas at 532 nm and 300 K, off resonance", "program": "The DFT code, with our own scripts for the modes, their symmetries and their areas", "known_error": "In our tests on 40 insulators, half of 110 measured Raman lines were met within 1.4%, and nine in ten within 7%; the line of largest area was the one that is measured strongest in 8 of 10 crystals (whose spectra we took from memory), and no efficiency was set against a measured one."}, "notes": ["Strongest means of largest area. Widths aren't calculated, and a narrow line may stand taller.", "Only a few kinds of bond are examined in naming a mode's motion, so it may also stretch others."], "caution": "Some of these results are doubtful; see the notes after them.", "structure": {"cell": {"a": 2.74, "c": 7.003}, "sites": [["Li", "2a", 0, 0, 0], ["B", "2c", "1/3", "2/3", 0.25], ["C", "2d", "1/3", "2/3", 0.75]], "relaxed_in": "r²SCAN", "starting_structure": "a calculated one from the Materials Project"}, "values": {"lines_allowed_by_symmetry": 2, "strongest_line_cm-1": 1183, "strongest_line_percent_of_area": 99, "strongest_line_efficiency_1e-9_per_cm_per_sr": 22000, "total_efficiency_1e-9_per_cm_per_sr": 22000, "lines": [{"frequency_cm-1": 178, "symmetry": "E2g", "area_percent_of_strongest": "<1", "kinetic_energy_and_motion": "C 53%, B 47%"}, {"frequency_cm-1": 1183, "symmetry": "E2g", "area_percent_of_strongest": 100, "kinetic_energy_and_motion": "B 53%, C 47%; stretches B–C"}], "optical_modes_by_where_symmetry_allows_them": {"Raman": "2E2g", "infrared": "2A2u + 2E1u", "neither Raman nor infrared": "2B1g + B2u + E2u"}, "mean_electronic_permittivity": 10.11}, "measured": ["The measured highest infrared-active phonon that isn't an LO mode is 1174 cm⁻¹, at room temperature, by infrared reflectivity, on a pressed powder pellet (Hlinka et al., arXiv:cond-mat/0309066, 2003).", "A measured frequency includes anharmonicity, which a harmonic one leaves out, and a mode that the measurement doesn't see can lie higher."], "ground_state": {"method": "r²SCAN", "program": "dft", "energy_above_hull_meV_per_atom": 0, "magnetic_order": "none"}, "notes_on_the_results": {"notes": ["This crystal's measured lines, matched by symmetry and order, are as quoted by An et al. (arXiv:cond-mat/0209256).", "With a least direct gap of only 1.61 eV in r²SCAN, the Raman strengths are rough, and in our test a gap of 1.2 eV gave ZnO the wrong strongest line. They grow fast as a gap narrows, so any error in the gap shows in them, and a laser of 2.33 eV that is near the real gap, or above it, gives other strengths, by resonance.", "A separate calculation of its harmonic spectrum, by frozen waves, found no imaginary mode at its own wavevectors.", "The remaining notes are on the crystal's structure and ground state.", "At its size, the gap in r²SCAN is typically 20 to 40% too narrow, by our tests, and can be under half the real one."]}, "run_times": {"this_property": ["r²SCAN DFPT Γ-point phonons, permittivity and Born charges with their ground state (6 atoms, 400 k-points, 1,176-point k-mesh for the density and further k-points of its own for the field's response): 60 s on 4 vCPUs (Intel Xeon).", "r²SCAN DFPT Raman tensors and χ⁽²⁾ with their ground state (6 atoms, 324 k-points, 2,888-point k-mesh for the density and further k-points of its own for the field's response): 37 s on 16 vCPUs (Intel Xeon).", "Together these used 14 vCPU-minutes."]}}